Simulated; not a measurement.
{"formula": "Mg7Zr2", "space_group": "P-31m", "property": "orbital make-up of the electronic states", "method": {"name": "r²SCAN, with Löwdin's projections of the states", "program": "our DFT code", "known_error": "In our tests on 61 crystals, our DFT code and VASP agreed within 0.05 eV on a centre and 1 point on a share nine times in ten, but another choice of orbitals often changes a share by 10 to 60% of itself, and typically moves a centre by 0.1 eV, or by 0.3 for an early metal's d and 0.7 for a metal's p."}, "notes": ["Our DFT code projects the states on free atoms' orbitals, made orthogonal by Löwdin's method, and our own script averages over energy, so counts and shares are approximate.", "A shell's centre is the mean energy of the middle 80% of its filled states, over all its element's atoms, and its marks are the means around their 10% and 90% points. Its count includes its share of the bonds, so a formally empty shell has one too.", "Energies are from the Fermi level, and states are counted down to −17 eV. A shell may have gaps between its marks, so its centre is a mean and needn't be a level. Weight in a distant band can pull a mark far out, and the centre too.", "Densities of states are of both spins, and are converged to about 5%, except beside narrow peaks and in dips. Those at the Fermi level are averaged over about 0.1 eV, so beside a steep edge they take in its tail.", "The remaining notes are on the crystal's structure and ground state.", "r²SCAN can give a metal moments that are too large, or that the real one lacks, and can choose the wrong order."], "caution": "Some of these results are doubtful; see the notes after them.", "values": {"filled_shells": {"Zr 4d": {"electrons_per_atom": 3.6, "centre_eV": -1.18, "lower_mark_eV": -2.8, "upper_mark_eV": -0.2}}, "states_at_the_fermi_level_per_eV_per_atom": 0.47, "mean_states_per_eV_per_atom_in_ranges_from_the_fermi_level": {"−1.5 to 0 eV": 0.67, "−0.3 to 0 eV": 0.57, "0 to 0.3 eV": 0.48, "0 to 1.5 eV": 0.6}, "shares_at_the_fermi_level_percent": {"Zr 4d": 59, "the rest": 41}, "states_at_the_fermi_level_per_eV_per_atom_of_its_element": {"Zr 4d": 1.24}}, "structure": {"cell": {"a": 5.492, "c": 7.841}, "sites": [["Mg", "1a", 0, 0, 0], ["Mg", "6k", 0.3339, 0, 0.3305], ["Zr", "2c", "1/3", "2/3", 0]], "relaxed_in": "r²SCAN", "starting_structure": "a calculated one from the Alexandria database"}, "ground_state": {"method": "r²SCAN", "program": "our DFT code", "energy_above_hull_meV_per_atom": 73, "magnetic_order": "ferromagnetic"}, "notes_on_the_results": {"notes": ["Within 1.5 eV of the Fermi level the density of states, per eV and atom and averaged over about 0.1 eV, is highest (0.79) at +1.15 eV. Within 1.5 eV of the Fermi level it is lowest (0.42) at +0.05 eV.", "The rest of the states lies in shells that aren't named, such as most elements' outer s, or in no orbital, as between the atoms. At the Fermi level it is so large that the named shells are a poor description. Most metals' empty p shells aren't projected on, so their neighbours' counts and shares take in part of that weight."]}, "run_times": {"this_property": ["Our DFT code, r²SCAN single point with density of states (9 atoms, 320 k-points, 1,764-point k-mesh for the density of states, spin-polarised): 31 s on 16 vCPUs (AMD EPYC)."]}}